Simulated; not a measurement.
{"formula": "La2YCu9", "space_group": "R-3m", "property": "Bader charges", "method": {"name": "r²SCAN, with Bader's analysis of the density", "program": "our DFT code", "known_error": "In our tests on over 100 crystals, our DFT code's and VASP's mean charges of an element differed by 0.01 e in the median, and by about 0.3 e at most, in perchlorates, where our DFT code's match a calculation with all the electrons."}, "notes": ["Sites are numbered by element in the order of the structure's list, and are given only where an element's atoms differ by 0.05 e or more.", "A Bader charge is not an oxidation state: in a salt it's usually smaller, and in an alloy it also counts how the atoms share the space.", "Our own script averages the atoms' charges, and gives any maximum of the density on a bond between two like atoms of a non-metal or metalloid to those atoms.", "Electrons between the atoms, as in an electride, count as an atom's unless the density has a maximum there."], "structure": {"cell": {"a": 5.156, "c": 25.536}, "sites": [["La", "6c", 0, 0, 0.1423], ["Y", "3a", 0, 0, 0], ["Cu", "3b", 0, 0, 0.5], ["Cu", "6c", 0, 0, 0.3312], ["Cu", "18h", 0.1634, 0.8366, 0.4113]], "relaxed_in": "r²SCAN", "starting_structure": "a calculated one from the Alexandria database"}, "values": {"mean_charges_e": {"La": 1.11, "Y": 1.72, "Cu": -0.44}, "charges_of_unlike_sites_e": {"Cu1": -0.61, "Cu2": -0.35, "Cu3": -0.44}, "mean_basin_volumes_Å3": {"La": 21.1, "Y": 15.7, "Cu": 15.3}}, "ground_state": {"method": "r²SCAN", "program": "our DFT code", "energy_above_hull_meV_per_atom": 67, "magnetic_order": "none"}, "run_times": {"this_property": ["Our DFT code, r²SCAN single point with Bader charges (12 atoms, 500 k-points): 76 s on 4 vCPUs (Intel Xeon)."]}}